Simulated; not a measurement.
{"formula": "Sc2Mg6Zr", "space_group": "P6/mmm", "property": "optical response and colour of a metal", "method": {"name": "r²SCAN", "program": "dft", "known_error": "In our tests on 21 metals, its reflectance near 633 nm missed the measured one by 4 percentage points in the median, but by 19 to 28 in copper, TiN and AuAl₂, and in an earlier test by 38 in VN."}, "notes": ["The spectrum is that of independent particles, without local fields or spin–orbit coupling. The free electrons' damping isn't calculated, but taken as 0.1 eV. The transitions between bands are smeared by 0.1 eV, and their lifetimes, which would smooth peaks and dips, are left out.", "A reflectance is a flat surface's at normal incidence, and the colour is that of its mirror reflection in daylight. They and ε are means over polarisations. The film is free-standing and has that mean ε, and the sunlight is AM1.5G. The sphere is far smaller than the wavelength, and a value for a range is a mean over photon energy.", "The lowest plasmon is taken as the first energy at which ε₁ rises through zero with an ε₂ under 2, or under 5 if that zero is sharp. The strongest peak of energy loss can lie far higher."], "values": {"unscreened_plasma_energy_of_free_electrons_eV": 4.19, "least_unscreened_plasma_energy_over_polarisations_eV": 3.41, "polarisation_of_plasmon_and_onset": "along c", "lowest_plasmon_eV": 3.2, "interband_onset_eV": null, "width_of_clear_window_above_plasmon_eV": 0.0, "reflectance_percent": {"450 nm": 54, "550 nm": 66, "633 nm": 66, "650 nm": 67}, "permittivity_at_633_nm": {"ε1": -10, "ε2": 15}, "interband_ε2": {"0.5 eV": 60, "0.75 eV": 46, "1 eV": 31, "1.25 eV": 26, "1.5 eV": 22, "2 eV": 14, "3 eV": 4.9, "5 eV": 7.1}, "plasmonic_quality_−ε1/ε2_at_633_nm": 0.67, "colour_CIELAB": {"L*": 85, "a*": -5, "b*": 10, "C*": 11}, "sunlight_absorbed_by_an_opaque_piece_percent": 35, "daylight_through_a_10_nm_film_percent": 32, "width_of_hyperbolic_range_eV": 0.0, "absorption_of_a_small_sphere_in_water_um2_per_um3": {"400 to 700 nm": 31, "700 to 1350 nm": 5.0}, "mean_interband_ε2_from_800_to_2500_nm": 36}, "structure": {"cell": {"a": 8.715, "c": 3.138}, "sites": [["Sc", "2c", "1/3", "2/3", 0], ["Mg", "6k", 0.3323, 0, 0.5], ["Zr", "1a", 0, 0, 0]], "relaxed_in": "r²SCAN", "starting_structure": "a calculated one from the Alexandria database"}, "ground_state": {"method": "r²SCAN", "program": "dft", "energy_above_hull_meV_per_atom": 62, "magnetic_order": "none"}, "notes_on_the_results": {"notes": ["The free electrons' plasma energy is 4.19 eV (3.4 across c and 5.4 along c). The plasmon is given for light polarised along c, where the crystal conducts best. With the transitions between bands, the lowest plasmon lies at 3.20 eV, where that polarisation's ε₁ rises through zero and ε₂, with the free electrons' part, is 4.3. With such a loss a zero counts only if its width is under a fifth of its energy, and this one's width is 0.58 eV. By axis, the lowest plasmons are: 3.12 eV across c and 3.20 eV along c.", "Up to 8 eV, the mean ε₂ of the transitions between bands has a local peak of 12 at 4.1 eV. For light polarised along c, the ε₂ of the transitions between bands is already over 1 at 0.3 eV, the lowest energy that is looked at, so no onset is given. It is over 1 at the plasmon, so no clear window, in which it would stay under 1, opens there.", "At 633 nm, by axis, ε is −6.7 + 17i across c and −17 + 10i along c. Depending on the polarisation, it reflects 60% across c and 79% along c, a contrast of 19 points.", "Between 0.5 and 5 eV, a small sphere of it in water absorbs with its most prominent peak at 3.00 eV, where its cross-section for each volume is 60 μm² per μm³ and ε is −2.4 + 4.4i for the polarisation that absorbs most. The sphere's plasmon needs ε₁ near −3.5 and a small ε₂.", "From 3.13 eV to 3.20 eV, ε₁ is negative for one polarisation and positive for another. But to count as hyperbolic it has to be larger in size than ε₂ in both, and no such range is 0.05 eV wide. Within that stretch it comes nearest at 3.16 eV, where ε is 0.68 + 5.0i across c and −0.63 + 4.2i along c."]}, "run_times": {"this_property": ["r²SCAN single point with independent-particle optics (9 atoms, 350 k-points, 124 bands, k·p interpolation between the k-points): 82 s on 4 vCPUs (AMD EPYC)."]}}